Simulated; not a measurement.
{"material": "amorphous SiO₂/largely crystalline HfO₂ with an oxide layer of 50% Pr and 50% Zr", "family": "dipole layers between amorphous silica and largely crystalline hafnia", "design": {"dopant": "Zr", "codopant": "Pr", "share": 50}, "added_cations_1e14_per_cm2": {"Pr": 3.63, "Zr": 3.63}, "method": "Learned potentials made this structure. NEP89 quenched the two films, and PET-MAD relaxed them, and then, with every mass set to 25 u, melted the middle of the stack at 5000 K, held it at 3200 K for 4.5 ps, cooled it to 1400 K in 9 ps and then to 100 K, and relaxed it. r²SCAN in our DFT code at 500 eV (PAW, Γ point, dipole correction) then relaxed it for up to 12 steps, towards 0.12 eV/Å. Atoms tagged 0 stayed where the potentials put them, and those tagged 2 moved as one body. The undoped stacks' and crystalline oxides' values were calculated beforehand in our DFT code, with the same PAW files. A threshold shift is the vacuum step of a blank, which is the same stack with a layer of HfO₂, less this stack's. The learned potential is poor for open 4f shells, so it melted La in place of Pr, and only the DFT relaxation tells the two apart. There Pr is trivalent, with its 4f electrons held in the core, so their levels are left out of the gap.", "check_against_measurements": "This method missed its check: for six elements, differences between mean shifts were 0.32 V off, where 0.25 was allowed and predicting no change gives 0.44. That supports a large change's direction, and not its size. The other quantities are unchecked. No measured shift was compared for Pr. No measured shift was compared for Zr.", "limits": "There is no silicon channel, gate metal or fixed charge, and the layer was put at the interface by hand. The potentials have no explicit long-range electrostatics. PET-MAD's energies favour large dipoles more than r²SCAN's do, so it probably exaggerates differences between layers. The slab's free faces can set its gap. The melt's height is fixed by an assumed volume for each oxide, which the added thickness mostly repeats.", "note": "This is one small glass. Its step scatters from glass to glass by 0.6 to 1.2 V, depending on the layer, so only the mean of many is a prediction. A state's shares are as our DFT code divides it among the atoms, and another division would give other shares.", "caution": "Some of these results are doubtful; see the notes after them.", "zero_of_the_shifts": "The blank only adds HfO₂ to HfO₂, which should shift nothing, yet its vacuum step lies 0.26 ± 0.05 V from that of the stack with no layer, for an unknown cause. So the zero of these shifts is unsure by about that much, and those from the blank were mostly more negative than the measured ones.", "threshold_shift_of_all_cells_V": {"mean": -0.477, "standard_error": 0.066, "cells": 127, "mean_from_the_stack_with_no_layer": -0.214}, "r2SCAN": {"vacuum_step_hafnia_less_silica_eV": -0.374, "slab_gap_eV": 4.108, "highest_filled_state_shares": {"Si": 0.0, "O": 0.95, "Hf": 0.05, "Zr": 0.0, "Pr": 0.0}, "lowest_empty_state_shares": {"Si": 0.07, "O": 0.55, "Hf": 0.06, "Zr": 0.2, "Pr": 0.11}, "threshold_shift_V": -1.227, "largest_force_left_eV_per_angstrom": 0.111, "dopants": {"Pr": {"effective_coordination_number": 5.08, "oxygen_bond_angstrom": 2.394, "share_of_its_oxygens_on_Si": 0.32, "share_of_its_oxygens_on_Hf": 0.63}, "Zr": {"effective_coordination_number": 5.29, "oxygen_bond_angstrom": 2.082, "share_of_its_oxygens_on_Si": 0.33, "share_of_its_oxygens_on_Hf": 0.71}}, "Si_O_Si_bridges": 42, "oxygens_on_one_Si": 12, "O_O_bonds": 0}, "structure_from_the_learned_potentials": {"cell_angstrom": [10.5, 10.5, 29.0], "elements": "Si Si Si Si O Si O O O O O O O O Si O Si O O O O Si Si O Si O Si Si O Si O Si O O Si O O Si Si O Si O O O Si O Si O O O O O O O O Si O O O Si O O O O O O Si O O O Si O O O O Hf Hf Hf O O Hf O Hf O Hf O O Hf O O Hf Hf O O Hf Hf O O Hf Hf O O O O Hf O O Hf O Hf O O Hf O O O O O O O Hf O O O O Hf Hf O O O O O Hf Hf O O O O O O O O Hf Hf O O O O Zr O Zr Pr Zr O Pr O Pr Pr O O O O Zr O O O", "tags": "1011010101001010100110011001000000101001000111001101111100101101010111101222222221111221111221211111112211122121212122121112112122111222121222221111111111111111111111", "positions_angstrom": [[3.173, 10.447, 11.644], [0.029, 0.477, 6.055], [5.315, 2.039, 11.592], [1.28, 1.102, 9.649], [0.359, 4.674, 5.416], [9.559, 2.71, 10.758], [9.82, 3.483, 7.438], [9.072, 1.303, 11.464], [0.684, 6.24, 7.626], [7.772, 7.01, 15.077], [0.181, 1.954, 5.404], [3.672, 9.9, 7.707], [9.444, 7.759, 9.878], [10.15, 7.222, 5.427], [4.334, 4.072, 9.287], [7.643, 7.976, 5.505], [10.151, 6.472, 8.967], [6.54, 6.491, 7.303], [8.519, 3.264, 5.135], [3.731, 9.652, 10.36], [2.973, 0.518, 17.948], [5.299, 6.483, 8.315], [2.772, 0.63, 7.106], [5.479, 3.058, 12.808], [7.92, 0.304, 10.83], [7.267, 3.893, 7.357], [9.726, 9.904, 8.576], [3.112, 1.333, 16.516], [4.418, 3.445, 7.806], [9.18, 8.419, 5.931], [9.658, 9.838, 5.256], [4.358, 3.107, 6.236], [4.987, 6.878, 5.224], [2.139, 1.494, 8.334], [9.576, 3.681, 13.482], [1.559, 10.446, 6.264], [2.578, 9.622, 12.9], [0.732, 6.16, 5.996], [6.57, 6.749, 5.714], [5.133, 7.982, 8.926], [3.713, 6.039, 5.887], [9.44, 8.628, 7.55], [3.912, 6.239, 7.491], [4.635, 2.902, 10.366], [3.724, 8.806, 8.988], [10.212, 2.407, 14.172], [8.556, 4.02, 8.312], [9.779, 0.637, 7.5], [4.353, 0.877, 12.193], [9.8, 5.196, 14.156], [2.232, 6.563, 5.494], [0.312, 2.355, 9.832], [5.451, 5.286, 9.403], [7.536, 6.755, 11.617], [8.414, 3.257, 9.739], [8.701, 7.865, 11.366], [7.074, 5.351, 5.064], [8.817, 5.601, 8.635], [9.989, 3.758, 11.898], [9.993, 3.36, 5.827], [0.708, 6.0, 10.097], [2.002, 0.934, 11.084], [3.708, 4.437, 5.539], [0.558, 10.116, 9.472], [3.584, 1.677, 6.147], [1.653, 1.895, 16.089], [7.146, 3.866, 5.733], [2.95, 4.84, 9.646], [2.556, 7.668, 9.16], [8.352, 10.353, 9.345], [2.309, 6.313, 10.108], [5.812, 2.971, 5.502], [9.452, 5.718, 18.204], [0.766, 6.646, 23.883], [7.769, 6.645, 23.876], [4.269, 0.027, 22.405], [6.018, 2.691, 23.506], [7.768, 0.029, 22.407], [6.018, 4.162, 22.113], [9.521, 6.69, 21.92], [9.518, 2.691, 23.512], [4.383, 7.362, 14.56], [0.47, 4.248, 18.761], [6.191, 3.16, 18.614], [5.742, 6.52, 15.966], [6.02, 6.689, 21.92], [9.519, 4.162, 22.122], [4.382, 4.357, 18.532], [2.382, 4.419, 18.191], [4.566, 5.415, 20.193], [9.49, 5.889, 16.108], [7.769, 5.276, 22.403], [7.764, 3.839, 23.933], [0.042, 3.847, 16.663], [0.769, 5.278, 22.408], [9.562, 7.018, 19.827], [6.026, 5.372, 14.196], [7.755, 5.506, 20.235], [9.867, 1.771, 16.118], [2.526, 1.265, 19.857], [4.668, 8.183, 19.455], [4.01, 2.644, 19.643], [2.515, 1.442, 21.923], [2.517, 9.415, 22.122], [9.678, 1.303, 19.754], [1.309, 8.851, 15.122], [3.092, 8.447, 16.9], [0.766, 0.029, 22.409], [6.02, 1.439, 21.923], [4.508, 9.415, 18.017], [2.515, 6.693, 21.925], [9.653, 7.852, 16.524], [4.268, 5.277, 22.404], [7.831, 7.998, 19.305], [4.27, 6.644, 23.878], [9.404, 10.462, 15.273], [9.517, 9.413, 22.117], [4.269, 3.836, 23.931], [4.295, 0.174, 20.241], [6.019, 9.411, 22.116], [5.87, 1.437, 19.732], [7.769, 0.645, 20.192], [0.976, 2.531, 19.596], [0.768, 1.396, 23.884], [7.953, 3.784, 13.48], [6.077, 6.926, 19.859], [2.518, 2.691, 23.509], [0.797, 0.152, 20.311], [7.767, 9.087, 23.933], [0.765, 9.089, 23.934], [9.728, 0.62, 17.877], [0.485, 5.486, 20.278], [1.119, 7.956, 17.041], [2.517, 7.941, 23.51], [4.269, 9.086, 23.932], [0.768, 3.839, 23.936], [6.036, 5.854, 18.115], [7.768, 1.396, 23.882], [5.846, 8.404, 16.79], [4.268, 1.394, 23.878], [2.518, 4.163, 22.12], [9.518, 1.442, 21.926], [6.019, 7.939, 23.506], [9.517, 7.94, 23.506], [1.143, 6.105, 16.383], [9.666, 7.726, 12.657], [2.893, 6.623, 11.553], [9.11, 3.158, 19.073], [7.701, 4.454, 18.424], [6.558, 1.146, 10.97], [3.265, 8.969, 14.805], [8.039, 9.508, 17.167], [7.836, 5.924, 13.436], [0.445, 8.066, 18.91], [4.042, 5.28, 12.9], [4.25, 5.196, 16.467], [6.263, 3.061, 15.132], [10.436, 9.778, 13.48], [2.537, 4.333, 14.176], [3.966, 2.717, 16.583], [7.664, 4.862, 16.411], [3.896, 0.256, 15.569], [2.228, 4.156, 16.045], [7.952, 2.12, 16.181], [8.072, 9.402, 11.646], [5.996, 0.288, 18.101]]}, "structure_after_r2SCAN": {"cell_angstrom": [10.5, 10.5, 29.0], "elements": "Si Si Si Si O Si O O O O O O O O Si O Si O O O O Si Si O Si O Si Si O Si O Si O O Si O O Si Si O Si O O O Si O Si O O O O O O O O Si O O O Si O O O O O O Si O O O Si O O O O Hf Hf Hf O O Hf O Hf O Hf O O Hf O O Hf Hf O O Hf Hf O O Hf Hf O O O O Hf O O Hf O Hf O O Hf O O O O O O O Hf O O O O Hf Hf O O O O O Hf Hf O O O O O O O O Hf Hf O O O O Zr O Zr Pr Zr O Pr O Pr Pr O O O O Zr O O O", "tags": "1011010101001010100110011001000000101001000111001101111100101101010111101222222221111221111221211111112211122121212122121112112122111222121222221111111111111111111111", "positions_angstrom": [[3.281, 10.501, 11.606], [0.029, 0.477, 6.055], [5.417, 2.095, 11.591], [1.288, 1.046, 9.633], [0.359, 4.674, 5.416], [9.59, 2.676, 10.723], [9.82, 3.483, 7.438], [9.082, 1.309, 11.476], [0.684, 6.24, 7.626], [8.289, 6.95, 14.98], [0.181, 1.954, 5.404], [3.672, 9.9, 7.707], [9.469, 7.774, 9.829], [10.15, 7.222, 5.427], [4.334, 4.084, 9.283], [7.643, 7.976, 5.505], [10.174, 6.461, 8.968], [6.54, 6.491, 7.303], [8.519, 3.264, 5.135], [3.876, 9.741, 10.32], [3.547, 0.454, 17.787], [5.299, 6.483, 8.315], [2.772, 0.63, 7.106], [5.757, 3.101, 12.772], [7.956, 0.29, 10.854], [7.267, 3.893, 7.357], [9.726, 9.904, 8.576], [3.62, 1.203, 16.318], [4.418, 3.445, 7.806], [9.18, 8.419, 5.931], [9.658, 9.838, 5.256], [4.358, 3.107, 6.236], [4.987, 6.878, 5.224], [2.139, 1.494, 8.334], [9.98, 3.61, 13.384], [1.559, 10.446, 6.264], [2.81, 9.568, 12.828], [0.732, 6.16, 5.996], [6.57, 6.749, 5.714], [5.161, 7.986, 8.914], [3.713, 6.039, 5.887], [9.44, 8.628, 7.55], [3.912, 6.239, 7.491], [4.706, 2.964, 10.385], [3.764, 8.824, 8.996], [10.664, 2.344, 14.034], [8.556, 4.02, 8.312], [9.779, 0.637, 7.5], [4.357, 1.025, 12.184], [10.284, 5.123, 14.018], [2.232, 6.563, 5.494], [0.267, 2.25, 9.739], [5.451, 5.298, 9.41], [7.623, 6.702, 11.569], [8.425, 3.266, 9.746], [8.729, 7.857, 11.308], [7.074, 5.351, 5.064], [8.817, 5.601, 8.635], [10.228, 3.716, 11.766], [9.993, 3.36, 5.827], [0.742, 6.038, 10.111], [2.001, 0.863, 11.072], [3.708, 4.437, 5.539], [0.592, 10.057, 9.427], [3.584, 1.677, 6.147], [2.163, 1.773, 15.908], [7.146, 3.866, 5.733], [2.941, 4.84, 9.603], [2.597, 7.697, 9.222], [8.376, 10.364, 9.356], [2.356, 6.309, 10.152], [5.812, 2.971, 5.502], [10.025, 5.66, 18.069], [1.396, 6.65, 23.745], [8.4, 6.649, 23.738], [4.899, 0.031, 22.268], [6.649, 2.695, 23.368], [8.399, 0.033, 22.269], [6.649, 4.166, 21.975], [10.151, 6.694, 21.782], [10.148, 2.695, 23.375], [4.873, 7.278, 14.425], [1.067, 4.218, 18.616], [6.772, 3.12, 18.449], [6.34, 6.485, 15.857], [6.65, 6.693, 21.782], [10.15, 4.166, 21.984], [4.977, 4.34, 18.426], [2.99, 4.374, 18.007], [5.184, 5.411, 20.064], [10.039, 5.809, 15.974], [8.4, 5.28, 22.265], [8.395, 3.843, 23.795], [0.596, 3.747, 16.536], [1.399, 5.282, 22.271], [10.15, 6.966, 19.7], [6.514, 5.365, 14.089], [8.363, 5.499, 20.108], [10.318, 1.707, 15.99], [3.139, 1.229, 19.718], [5.271, 8.165, 19.286], [4.607, 2.614, 19.475], [3.146, 1.446, 21.786], [3.148, 9.419, 21.984], [10.29, 1.282, 19.621], [1.776, 8.671, 15.019], [3.633, 8.368, 16.748], [1.397, 0.033, 22.271], [6.651, 1.443, 21.785], [5.092, 9.377, 17.841], [3.145, 6.697, 21.787], [10.206, 7.762, 16.404], [4.899, 5.281, 22.266], [8.44, 7.985, 19.161], [4.901, 6.648, 23.741], [9.858, 10.38, 15.183], [10.148, 9.417, 21.979], [4.9, 3.84, 23.794], [4.914, 0.161, 20.102], [6.65, 9.415, 21.978], [6.484, 1.393, 19.576], [8.378, 0.613, 20.059], [1.595, 2.492, 19.403], [1.398, 1.4, 23.746], [8.36, 3.732, 13.446], [6.689, 6.931, 19.728], [3.149, 2.695, 23.371], [1.415, 0.139, 20.175], [8.397, 9.091, 23.796], [1.396, 9.093, 23.796], [10.255, 0.578, 17.759], [1.099, 5.456, 20.127], [1.669, 7.83, 16.94], [3.148, 7.945, 23.372], [4.9, 9.09, 23.795], [1.399, 3.843, 23.798], [6.656, 5.864, 17.994], [8.399, 1.4, 23.745], [6.406, 8.39, 16.616], [4.898, 1.398, 23.74], [3.149, 4.167, 21.982], [10.148, 1.446, 21.788], [6.649, 7.943, 23.368], [10.148, 7.944, 23.368], [1.682, 5.987, 16.296], [9.75, 7.623, 12.552], [3.032, 6.572, 11.561], [9.705, 3.138, 18.977], [8.285, 4.417, 18.312], [6.573, 1.099, 10.964], [3.72, 8.851, 14.668], [8.607, 9.44, 17.092], [8.307, 5.881, 13.317], [1.013, 8.029, 18.799], [4.517, 5.354, 12.798], [4.994, 4.994, 16.33], [6.66, 3.146, 15.125], [10.851, 9.511, 13.439], [3.044, 4.367, 14.085], [4.486, 2.572, 16.329], [8.211, 4.806, 16.293], [4.391, 0.117, 15.376], [2.756, 3.98, 15.911], [8.442, 2.093, 16.073], [8.109, 9.368, 11.633], [6.586, 0.236, 17.956]]}, "notes_on_the_results": {"known_limit": "Where our DFT code holds a lanthanide's 4f shell in the core, it uses pslibrary's PAW files with an added f projector. That projector was set by agreement with VASP, so a repeat in VASP isn't wholly independent. "}, "run_times": ["melt and quench of 2 cells with the learned potential PET-MAD, 64 runs (166 atoms): 2,256 to 5,454 s each on 4 vCPUs (AMD EPYC, Intel Xeon).", "r²SCAN relaxation in our DFT code, 128 runs (166 atoms): 138 to 1,035 s each on 16 vCPUs (AMD EPYC, Intel Xeon).", "HSE06 single point in our DFT code, 4 runs (166 atoms): 427 to 1,024 s each on 16 vCPUs (AMD EPYC, Intel Xeon)."]}